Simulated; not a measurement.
{"material": "A free film of non-polar orthorhombic (Pbcn) ZrO2 with (100) faces, 6 layers of cations thick, at its crystal's own lattice, with 1 × (HF taken up) on each face of the cell", "series": ["A free film of non-polar orthorhombic (Pbcn) ZrO2 with (100) faces, 6 layers of cations thick, at its crystal's own lattice, with both faces ended alike. What changes is the ending.", "A free film of ZrO2 with faces that come from the fluorite cube's {100}, 6 layers of cations thick, at its crystal's own lattice, with 1 × (HF taken up) on each face of the cell. What changes is the phase and its face.", "A free film of a compound in the phase non-polar orthorhombic (Pbcn) with (100) faces, 6 layers of cations thick, at its crystal's own lattice, with 1 × (HF taken up) on each face of the cell. What changes is the compound."], "method": "Plane-wave PAW DFT in VASP 6.6.1, with static nuclei and a 600 eV cutoff, on a neutral periodic film of Zr12O24H2F2 with 14 Å of vacuum and a dipole correction. It was cut from the crystal's r²SCAN+rVV10 structure (indexed on a cell of 5.029, 5.615 and 5.183 Å at 90.0°, 90.0° and 90.0°), with a face of 5.183 × 5.615 Å at 90.0°. Energies are on a 2×2 k-mesh that is shifted off Γ. Levels are on a 2×2 one with Γ, which can miss a band's edge, and so are HSE06's energies, as differences from r²SCAN+rVV10's. One-shot HSE06 is HSE06's energy and levels on r²SCAN+rVV10's orbitals, without self-consistency. There is no vibrational energy, substrate or electrode. The learned potential PET-MAD, with an electrostatic term of ours, relaxed 423 arrangements of a face on 1 cut of the crystal, with the inside held, and then 48 whole films. It also relaxed 4 starts made from the forms that like films take at another thickness or strain, in a smaller cell or in a like compound. This film comes from such a start. With steps from PET-MAD, r²SCAN+rVV10 relaxed 2 structures, and this is the lowest that keeps the phase. The others ended +0.28 eV from it. No larger cell was searched, and no other phase unless this film or a like one fell into it. Every atom was free, with no symmetry. The other functionals' values are single points on that structure and on its crystal's. By our own marks, a film keeps its phase if at most a twentieth of its middle layers' bonds break, as few are new, and as vectors they lie within 0.35 Å of the crystal's on average. A bond that moves by over 1.2 Å counts as broken.", "known_errors": ["We have no measured energy for this sort of ending.", "The crystals' ionisation energies in HSE06, one-shot or self-consistent, against 9 from photoemission on oxides and GaN: 7% off on average (our mark is 10%), and 3 are too large in size; the changes between them are 71% off (mark 50%), and 24 of 27 go the right way. This missed our marks.", "A search with twice the effort, from another seed, found a lower form, by over 0.02 J/m², in 3 of 34 films with an ending or moved ions that keep their phase. The largest gain was 0.09 J/m², or 8% of their mean surface energy.", "The records give the forms so found, but a film with no such start may have missed as much.", "With hydrogen on the faces, the levels depend on which of several nearly tied arrangements is lowest. In 33 of our first 94 watered films with several forms, those within 0.1 eV of each other differed by over 0.5 eV in the vacuum's step, and by up to 1.9 eV, or 30% of an ionisation energy.", "In PBEsol, Quantum ESPRESSO's energies for each area differ from VASP's by 1.1% on average, in 82 of our bare films.", "On average over the 319 of our bare ZrO2 films that had both, one-shot HSE06 differs from self-consistent HSE06 by 0.2% in the energy for each area, +0.05 eV (+0.6%) in the ionisation energy and +0.12 eV (+2.4%) in the gap."], "doubts": ["It was cut through a plane of cations, which left at least one face grooved or stepped, with its outer plane only partly filled. Its layers here are equal groups of cations in order of their heights as cut, and one may span two planes.", "Some of these results are doubtful; see the notes after them."], "thickness_at_the_crystal's_density_nm": 1.51, "r²SCAN+rVV10_phase": "Of the 42 bonds that its middle has as cut, it has broken 0, and it has made 0 new. As vectors they lie 0.08 Å from the crystal's. The coordination there is 5.7. So it keeps its phase.", "energies": {"about": "The film's energy over that of its crystal and the gases, for the area of its two faces, so it's their mean. The cell takes up 2 HF, as free molecules at 0 K.", "surface_energy_J_per_m2": {"r²SCAN+rVV10": 0.581, "r²SCAN": 0.407, "PBEsol": 0.317, "LDA": 0.386, "one-shot HSE06": 0.348, "HSE06": 0.341, "spread_as_percent_of_the_main_value": 45}, "the_compound's_usual_phase": "monoclinic (P2₁/c)", "the_film's_energy_over_that_phase's_crystal_and_the_gases_meV_per_cation": {"r²SCAN+rVV10": 318.5, "r²SCAN": 249.2, "PBEsol": 255.4, "LDA": 315.0, "one-shot HSE06": 213.9, "HSE06": 215.4}, "its_own_crystal's_part_of_that_meV_per_cation": {"r²SCAN+rVV10": 142.5, "r²SCAN": 125.9, "PBEsol": 159.5, "LDA": 198.1, "one-shot HSE06": 108.6, "HSE06": 112.1}, "coverage": "3.44 × (HF taken up) per nm²", "energy_of_the_change_from_the_bare_film_eV": {"for": "each (HF taken up)", "r²SCAN+rVV10": -3.055, "r²SCAN": -2.985, "PBEsol": -2.856, "LDA": -3.175, "one-shot HSE06": -3.026, "HSE06": -3.016, "methods_agree_on_the_sign": "yes"}}, "r²SCAN+rVV10_stress": {"about": "The film's stress beyond its crystal's, as the mean of its two faces. It's positive where a face would shrink, and x is along the cell's first axis.", "surface_stress_N_per_m": {"xx": -0.49, "yy": 1.24, "xy": -2.05}}, "levels_eV": {"the_top's_vacuum_over_the_bottom's": {"r²SCAN+rVV10": 0.0, "r²SCAN": 0.0, "PBEsol": 0.0, "LDA": 0.0, "HSE06": 0.0}, "about_the_edges": "Against the vacuum beside each face. The film's own edges are its last filled and first empty levels, wherever in the film they lie. The crystal's edges are those of the bulk, placed by the mean potential at the middle layers' cations, so they leave out surface states and confinement.", "the_film's_own_edges": {"r²SCAN+rVV10": {"top": {"ionisation_energy": 8.25, "electron_affinity": 3.52}, "bottom": {"ionisation_energy": 8.25, "electron_affinity": 3.52}, "gap": 4.73}, "one-shot HSE06": {"top": {"ionisation_energy": 9.0, "electron_affinity": 3.04}, "bottom": {"ionisation_energy": 9.0, "electron_affinity": 3.04}, "gap": 5.96}, "HSE06": {"top": {"ionisation_energy": 9.04, "electron_affinity": 3.17}, "bottom": {"ionisation_energy": 9.04, "electron_affinity": 3.17}, "gap": 5.87}}, "the_crystal's_edges": {"r²SCAN+rVV10": {"top": {"ionisation_energy": 8.33, "electron_affinity": 3.25}, "bottom": {"ionisation_energy": 8.33, "electron_affinity": 3.25}, "gap": 5.08}, "one-shot HSE06": {"top": {"ionisation_energy": 9.09, "electron_affinity": 2.75}, "bottom": {"ionisation_energy": 9.09, "electron_affinity": 2.75}, "gap": 6.34}, "HSE06": {"top": {"ionisation_energy": 9.13, "electron_affinity": 2.88}, "bottom": {"ionisation_energy": 9.13, "electron_affinity": 2.88}, "gap": 6.25}}, "change_in_the_crystal's_ionisation_energy_from_the_bare_film_as_the_faces'_mean": {"r²SCAN+rVV10": 0.44, "one-shot HSE06": 0.44, "HSE06": 0.48, "methods_agree_on_the_sign": "yes"}}, "r²SCAN+rVV10_structure": {"about": "Coordinations are Hoppe's effective ones, with their weighted bond lengths. An anion's charge is Bader's, with its hydrogens'. A face's anions are those down to 1.2 Å under its outer layer of cations.", "space_group_within_0.05_A": "P-1", "its_cut_leaves_two_like_faces": true, "the_crystal": {"coordination": 5.7, "bond_A": 2.096, "bader_charge_e": 2.69, "anions": ["8 O on 3 cations at 2.11 Å, -1.34 e"]}, "layers_of_cations_from_the_top": {"coordination": [5.2, 5.9, 5.7, 5.7, 5.9, 5.2], "bond_A": [2.053, 2.115, 2.099, 2.099, 2.115, 2.053], "bader_charge_e": [2.65, 2.69, 2.69, 2.69, 2.69, 2.65]}, "each_face's_anions_and_any_foreign_ones_inside": {"top": ["1 F on 1 cation at 1.92 Å, -0.71 e", "1 O on 2 cations at 2.05 Å, -1.31 e", "2 O on 3 cations at 2.10 Å, -1.29 e", "1 OH on 2 cations at 2.16 Å, -0.70 e"], "bottom": ["1 F on 1 cation at 1.92 Å, -0.71 e", "1 O on 2 cations at 2.05 Å, -1.31 e", "2 O on 3 cations at 2.10 Å, -1.29 e", "1 OH on 2 cations at 2.16 Å, -0.70 e"]}, "cell_A": [[5.183, 0.0, 0.0], [0.0, 5.615, 0.0], [0.0, 0.0, 32.1]], "fractional_positions": {"F": "0.3292 0.7687 0.7825; 0.6703 0.2311 0.2175", "Zr": "0.3038 0.7707 0.7230; 0.2621 0.3003 0.6601; 0.7449 0.6934 0.6555; 0.7475 0.1979 0.5786; 0.2493 0.8055 0.5775; 0.2493 0.3012 0.5001; 0.7505 0.6985 0.4999; 0.7504 0.1942 0.4225; 0.2522 0.8018 0.4214; 0.2548 0.3064 0.3445; 0.7375 0.6994 0.3399; 0.6959 0.2290 0.2770", "H": "0.8833 0.0880 0.7070; 0.1163 0.9117 0.2930", "O": "0.0699 0.0718 0.7034; 0.5078 0.4856 0.6985; 0.0317 0.5828 0.6940; 0.5561 0.9600 0.6898; 0.9250 0.3825 0.6252; 0.4249 0.5875 0.6206; 0.9257 0.8952 0.6124; 0.4176 0.1042 0.6120; 0.5618 0.9085 0.5420; 0.0575 0.0901 0.5416; 0.0585 0.5871 0.5369; 0.5631 0.4074 0.5357; 0.4366 0.5923 0.4643; 0.9412 0.4126 0.4632; 0.9422 0.9096 0.4584; 0.4379 0.0912 0.4580; 0.5820 0.8955 0.3880; 0.0740 0.1045 0.3876; 0.5748 0.4122 0.3794; 0.0747 0.6173 0.3748; 0.4436 0.0398 0.3102; 0.9680 0.4169 0.3060; 0.4918 0.5141 0.3015; 0.9297 0.9279 0.2966"}}, "notes_on_the_results": {"doubts": ["ZrO2's free Pbcn crystal isn't quite a minimum in r²SCAN+rVV10. ", "It lies on another cut of the crystal than the one that breaks the fewest bonds, on which it ended higher or left its phase. Like films may lie on either cut, and a difference between them can be mainly due to that.", "The bare film that its change counts from lies on another cut of the crystal, so that change includes rearranging the film from one cut to the other.", "The bare film that its change counts from is only metastable, 0.59 J/m² over one that has left the phase, in r²SCAN+rVV10."]}, "run_times": ["a crystal's r²SCAN+rVV10 relaxation in VASP, with steps from PET-MAD, 3 runs (12 atoms): 274 to 835 s each on 16 vCPUs (AMD EPYC, Intel Xeon).", "a search of the faces with the learned potential PET-MAD, 5 runs (36 to 40 atoms): 134 to 370 s each on 16 vCPUs (AMD EPYC, Intel Xeon).", "a film's r²SCAN+rVV10 relaxation in VASP, with steps from PET-MAD, 8 runs (36 to 40 atoms): 501 to 1,183 s each on 16 vCPUs (AMD EPYC, Intel Xeon).", "relaxations with the learned potential PET-MAD, 8 runs (36 to 40 atoms): 32 to 82 s each on 8 vCPUs (AMD EPYC, Intel Xeon).", "a film's single points in VASP, in r²SCAN+rVV10, r²SCAN, PBEsol and the LDA, with Bader's charges by critic2, 2 runs (36 to 40 atoms): 607 to 895 s each on 16 vCPUs (AMD EPYC).", "a film's one-shot HSE06 single point in VASP, after one in r²SCAN+rVV10, 2 runs (36 to 40 atoms): 377 to 412 s each on 16 vCPUs (Intel Xeon).", "a film's HSE06 single point in VASP, after one in r²SCAN+rVV10, 2 runs (36 to 40 atoms): 1,801 to 2,102 s each on 32 vCPUs (Intel Xeon).", "a crystal's single points in VASP, in r²SCAN+rVV10, r²SCAN, PBEsol and the LDA, with Bader's charges by critic2 (12 atoms): 203 s on 8 vCPUs (AMD EPYC).", "a crystal's one-shot HSE06 single point in VASP, after one in r²SCAN+rVV10, 3 runs (12 atoms): 144 to 199 s each on 8 vCPUs (AMD EPYC).", "a crystal's HSE06 single point in VASP, after one in r²SCAN+rVV10 (12 atoms): 661 s on 16 vCPUs (AMD EPYC).", "a crystal's single points in VASP, in r²SCAN+rVV10, r²SCAN, PBEsol and the LDA, with Bader's charges by critic2, 2 runs (12 atoms): 179 to 256 s each on 16 vCPUs (AMD EPYC).", "a crystal's HSE06 single point in VASP, after one in r²SCAN+rVV10, 2 runs (12 atoms): 838 to 1,148 s each on 32 vCPUs (AMD EPYC).", "a molecule's r²SCAN+rVV10 relaxation in VASP, and its single points in the other functionals (2 atoms): 496 s on 16 vCPUs (AMD EPYC)."]}